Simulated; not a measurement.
{"series": "Ru(dmbd)(CO)3* + O* → Ru(CH3C(CH)C(CH2)CH3)(CO)3* + OH* (dmbd is 2,3-dimethylbutadiene, C6H10) on Ru(10-15)", "what_changes": "the layer that covers the face", "about": "These values are gathered from the members' own records, and the series may have further members that aren't given here. A pair of members is compared in the methods that have both. The methods disagree on it if two put it in opposite orders, each by more than any stated margin, and it's otherwise too close to tell if one is within that margin. Signs are counted likewise. A percentage is null where the mean size is within the margin. Agreement between methods doesn't show that they're right.", "quantities": [{"quantity": "the top above the reactants, in eV", "methods_and_checks": ["Plane-wave PAW DFT. rev-vdW-DF2 made the structures and vibrations, from starts that learned potentials proposed, and r²SCAN+rVV10, optB88-vdW and RPBE are single points on those structures. optB88-vdW is close kin to rev-vdW-DF2, so their agreement shows little. RPBE has no dispersion, so it binds large fragments too weakly, to the slab and to each other. A star marks what is adsorbed. Energies are electronic, with no zero-point energy unless they say so. PET-MAD ran with D3 dispersion. A covered cell keeps its whole layer, and no barrier to getting through that is counted. Against 15 barriers of small molecules on Ru, Rh, Ir and NiAl, derived from measurements (three are those of functionals that match molecular beams, one of them RPBE), the mean absolute error was 0.41 eV (46% of the mean size) in rev-vdW-DF2, 0.50 (55%) in r²SCAN+rVV10, 0.35 (39%) in optB88-vdW and 0.16 (18%) in RPBE. On average rev-vdW-DF2 put the 7 from the gas 0.56 eV (77%) too low, the 5 splittings on the surface 0.29 eV (31%) too low and the 3 recombinations 0.28 eV (22%) too high. In rev-vdW-DF2, 29 differences between them of over 0.2 eV (0.87 on average) were 58% off, and 86% had the right sign. So rev-vdW-DF2 missed our pass mark (0.2 eV and 25%, with differences under 50% off and 85% right in sign). RPBE met it. Trends between faces are barely tested. No measured case had a halogen, a precursor or a large ligand, or was on Mo or a silicide. That check is of clean faces. Among spectators only two values were checked, water's binding among O on Ru and CO's barrier to burning among O on Rh (with 0.44 of a layer, against the measured 0.5), and the mean absolute error was 0.18 eV (20% of the mean size) in rev-vdW-DF2, 0.33 (37%) in r²SCAN+rVV10, 0.18 (21%) in optB88-vdW and 0.27 (30%) in RPBE. These are too few for a pass."], "members": [{"member": "none", "rev-vdW-DF2": 1.7, "r²SCAN+rVV10": 1.8, "optB88-vdW": 1.74, "RPBE": 1.68}, {"member": "O*, 10 in the cell, or 5.9 a nm²", "note": "On the lowest proposed path DFT couldn't converge this step's saddle, so the barrier is only an estimate, which may be too high or too low. Its own record lists doubts. ", "rev-vdW-DF2": 1.86, "r²SCAN+rVV10": 1.85, "optB88-vdW": 1.98, "RPBE": 2.2}], "agreement": {"margin": 0.05, "all methods but RPBE": {"on_each_member's_sign": {"agree": 2, "disagree": 0}, "on_each_pair's_order": {"agree": 0, "disagree": 0, "too_close_to_tell": 1}}, "all methods": {"on_each_member's_sign": {"agree": 2, "disagree": 0}, "on_each_pair's_order": {"agree": 0, "disagree": 0, "too_close_to_tell": 1}}, "r²SCAN+rVV10 against rev-vdW-DF2": {"on_each_member's_sign": {"agree": 2, "disagree": 0}, "on_each_pair's_order": {"agree": 0, "disagree": 0, "too_close_to_tell": 1}, "mean_difference": 0.045, "mean_absolute_difference_as_percent_of_the_mean_size": 3.1, "mean_absolute_difference_in_changes_between_members_as_percent_of_their_mean_size": 68.8}, "optB88-vdW against rev-vdW-DF2": {"on_each_member's_sign": {"agree": 2, "disagree": 0}, "on_each_pair's_order": {"agree": 1, "disagree": 0}, "mean_difference": 0.08, "mean_absolute_difference_as_percent_of_the_mean_size": 4.5, "mean_absolute_difference_in_changes_between_members_as_percent_of_their_mean_size": 50.0}, "RPBE against rev-vdW-DF2": {"on_each_member's_sign": {"agree": 2, "disagree": 0}, "on_each_pair's_order": {"agree": 1, "disagree": 0}, "mean_difference": 0.16, "mean_absolute_difference_as_percent_of_the_mean_size": 10.1, "mean_absolute_difference_in_changes_between_members_as_percent_of_their_mean_size": 225.0}}}]}